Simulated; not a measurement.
{"formula": "GdVO4", "space_group": "I4_1/a", "property": "dielectric response", "method": {"name": "r²SCAN finite displacements for the vibrations and the Born charges, by forces and Berry phases, and HSE06 perturbation theory for the electronic permittivity, at 0 K, in its magnetic order", "program": "dft", "known_error": "In our tests of this method on magnetic insulators in which HSE06 gave a value, most of them with a U, the electronic permittivity was typically 5% from the measured one (12 crystals, whose mean errors reached 10%), and the static one typically 7% (15, many measured at room temperature, whose mean errors reached 21%)."}, "notes": ["Perturbation theory here doesn't take r²SCAN with spin, so the electronic permittivity is HSE06's, on the same structure.", "The indices and the reflectance, at normal incidence, hold well below the gap and above the vibrations, and the polarisability is by Clausius and Mossotti's relation. A single permittivity is a mean over directions, and the single index and the reflectance follow from the mean electronic permittivity. The principal indices are listed lowest first, and the birefringence is their spread.", "Tensors have x along a and y in the plane of a and b, and a Born tensor is that of the atom at its site's listed position, with a row for each direction of the field.", "The listed frequencies are harmonic, at Γ and transverse, with each degenerate set given once. Stability away from Γ wasn't calculated.", "The remaining notes are on the crystal's structure and ground state.", "In a wide-gap oxide of Ti, V, Nb, Ta, Mo or W, the gap in r²SCAN is typically 0 to 15% below the measured edge of absorption, by our tests.", "r²SCAN can choose the wrong magnetic order, or give one to a crystal that really has none."], "structure": {"origin_choice": 2, "cell": {"a": 5.071, "c": 11.374}, "sites": [["Gd", "4a", 0, 0.25, 0.125], ["V", "4b", 0, 0.25, 0.625], ["O", "16f", 0.1409, 0.0016, 0.2952]], "relaxed_in": "r²SCAN", "starting_structure": "a guess, made by putting other elements into another crystal's structure, and relaxing or resizing it with learned potentials"}, "values": {"static_permittivity": 15.8, "electronic_permittivity": 4.4, "ionic_permittivity": 11.4, "refractive_index": 2.1, "principal_refractive_indices": [2.043, 2.124, 2.124], "birefringence": 0.081, "reflectance_below_the_gap": 0.126, "electronic_polarisability_Å3_per_formula_unit": 9.27, "static_permittivity_tensor": [[17.6, 0, 0], [0, 17.6, 0], [0, 0, 12.3]], "electronic_permittivity_tensor": [[4.51, 0, 0], [0, 4.51, 0], [0, 0, 4.17]], "born_charges_e": [{"site": "Gd", "mean": 4.62, "tensor": [[4.72, 0.18, 0], [-0.18, 4.72, 0], [0, 0, 4.43]]}, {"site": "V", "mean": 4.42, "tensor": [[4.63, -0.28, 0], [0.28, 4.63, 0], [0, 0, 4.01]]}, {"site": "O", "mean": -2.26, "tensor": [[-1.86, -0.98, 0.36], [-1.04, -2.82, 1.0], [0.28, 1.0, -2.11]]}], "infrared_active_frequencies_cm-1": [153, 174, 215, 277, 360, 465, 737, 748], "permittivity_that_each_adds": [5.06, 1.53, 1.78, 0.51, 0.44, 0.11, 0.55, 1.45], "other_optical_frequencies_cm-1": [114, 139, 179, 191, 237, 305, 307, 347, 366, 411, 428, 485, 753, 810, 832, 847], "highest_polar_longitudinal_frequency_cm-1": 928}, "measured": ["Measured: highest zone-centre phonon 830 cm⁻¹ (Raman)."], "ground_state": {"method": "r²SCAN", "program": "dft", "energy_above_hull_meV_per_atom": 22, "magnetic_order": "antiferromagnetic"}, "notes_on_the_results": {"notes": ["Of the 11.4 that the ions add to the mean permittivity, 5.06 comes from the vibration at 153 cm⁻¹ (kinetic energy 69% O and 25% Gd), 1.78 from that at 215 cm⁻¹ (62% O, 21% V and 17% Gd) and 1.53 from that at 174 cm⁻¹ (40% Gd, 36% V and 24% O). The polar vibrations' mean frequency, weighted by what each adds and taken over inverse squares, is 189 cm⁻¹.", "The lowest optical vibration's kinetic energy is 95% Gd, and the highest one's 100% O.", "The structure's symmetry forbids piezoelectricity.", "For comparison, the crystal was relaxed again and calculated wholly in PBEsol, with a U of 2.4 eV on V. Its volume there is 1.6% smaller. Its gap on the k-mesh is then 2.93 eV. That gives a mean electronic permittivity of 5.31 and a static one of 17.6, with the lowest vibration at 112 cm⁻¹. That relaxation, and any run in PBEsol with phonons or Berry phases, count in this record's times, but not in its values.", "The remaining notes are on the crystal's structure and ground state.", "The crystal lies 22 meV per atom above another structure of this formula, a measured one (COD 1527824) in space group I4_1/amd."]}, "run_times": {"this_property": ["r²SCAN finite-difference Γ-point phonons with their ground state (12 atoms, 75 k-points, spin-polarised): 3.9 min on 16 vCPUs (Intel Xeon).", "r²SCAN single point with Berry-phase polarisation, 3 runs (12 atoms, 5×5×5 k-mesh, spin-polarised): 25 to 41 s each on 4 vCPUs (Intel Xeon), summing to 1.8 min.", "r²SCAN single point with Berry-phase polarisation, 8 runs (12 atoms, 5×5×5 k-mesh, spin-polarised): 14 to 29 s each on 16 vCPUs (Intel Xeon), summing to 3.2 min.", "HSE06 single point (12 atoms, 16 k-points, spin-polarised): 18 s on 16 vCPUs (Intel Xeon).", "HSE06 DFPT permittivity and Born charges with their ground state (12 atoms, 16 k-points, further k-points of its own for the field's response, spin-polarised): 96 s on 16 vCPUs (AMD EPYC).", "PBEsol+U single point, 2 runs (12 atoms, spin-polarised): 12 s (75 k-points) and 23 s (256 k-points) on 4 vCPUs (AMD EPYC).", "PBEsol+U relaxation (12 atoms, 75 k-points, spin-polarised, 6 steps): 21 s on 4 vCPUs (AMD EPYC).", "PBEsol+U single point with band energies (12 atoms, 256 k-points, bands at 80 k-points, spin-polarised): 14 s on 16 vCPUs (AMD EPYC).", "PBEsol+U single point with band energies (12 atoms, 256 k-points, bands at 6 k-points, spin-polarised): 24 s on 4 vCPUs (AMD EPYC).", "PBEsol+U DFPT Γ-point phonons, permittivity and Born charges with their ground state (12 atoms, 128 k-points, further k-points of its own for the field's response, spin-polarised): 2.4 min on 16 vCPUs (Intel Xeon).", "Together these used 3.3 vCPU-hours."]}}